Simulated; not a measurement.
{"material": "amorphous SiO₂/largely crystalline HfO₂ with an oxide layer of 75% W and 25% Rb", "family": "dipole layers between amorphous silica and largely crystalline hafnia", "design": {"dopant": "W", "codopant": "Rb", "share": 25}, "added_cations_1e14_per_cm2": {"Rb": 1.81, "W": 5.44}, "method": "Learned potentials made this structure. NEP89 quenched the two films, and PET-MAD relaxed them, and then, with every mass set to 25 u, melted the middle of the stack at 5000 K, held it at 3200 K for 4.5 ps, cooled it to 1400 K in 9 ps and then to 100 K, and relaxed it. r²SCAN at 500 eV (PAW, Γ point, dipole correction) then relaxed it for up to 12 steps, towards 0.12 eV/Å. Atoms tagged 0 stayed where the potentials put them, and those tagged 2 moved as one body. The undoped stacks' and crystalline oxides' values were calculated beforehand in the DFT code, with the same PAW files. A threshold shift is the vacuum step of a blank, which is the same stack with a layer of HfO₂, less this stack's.", "check_against_measurements": "This method missed its check: for six elements, differences between mean shifts were 0.32 V off, where 0.25 was allowed and predicting no change gives 0.44. That supports a large change's direction, and not its size. The other quantities are unchecked. No measured shift was compared for Rb. No measured shift was compared for W.", "limits": "There is no silicon channel, gate metal or fixed charge, and the layer was put at the interface by hand. The potentials have no explicit long-range electrostatics. PET-MAD's energies favour large dipoles more than r²SCAN's do, so it probably exaggerates differences between layers. The slab's free faces can set its gap. The melt's height is fixed by an assumed volume for each oxide, which the added thickness mostly repeats.", "note": "This is one small glass. Its step scatters from glass to glass by 0.6 to 1.2 V, depending on the layer, so only the mean of many is a prediction. A state's shares are as the DFT code divides it among the atoms, and another division would give other shares.", "zero_of_the_shifts": "The blank only adds HfO₂ to HfO₂, which should shift nothing, yet its vacuum step lies 0.26 ± 0.05 V from that of the stack with no layer, for an unknown cause. So the zero of these shifts is unsure by about that much, and those from the blank were mostly more negative than the measured ones.", "threshold_shift_of_all_cells_V": {"mean": -0.943, "standard_error": 0.091, "cells": 125, "mean_from_the_stack_with_no_layer": -0.665}, "r2SCAN": {"vacuum_step_hafnia_less_silica_eV": -0.17, "slab_gap_eV": 2.46, "highest_filled_state_shares": {"Si": 0.0, "O": 0.95, "Hf": 0.04, "W": 0.0, "Rb": 0.01}, "lowest_empty_state_shares": {"Si": 0.01, "O": 0.41, "Hf": 0.02, "W": 0.57, "Rb": 0.0}, "threshold_shift_V": -1.972, "largest_force_left_eV_per_angstrom": 0.322, "dopants": {"Rb": {"effective_coordination_number": 5.92, "oxygen_bond_angstrom": 3.1, "share_of_its_oxygens_on_Si": 0.57, "share_of_its_oxygens_on_Hf": 0.29}, "W": {"effective_coordination_number": 4.13, "oxygen_bond_angstrom": 1.816, "share_of_its_oxygens_on_Si": 0.24, "share_of_its_oxygens_on_Hf": 0.48}}, "Si_O_Si_bridges": 45, "oxygens_on_one_Si": 6, "O_O_bonds": 0}, "structure_from_the_learned_potentials": {"cell_angstrom": [10.5, 10.5, 31.0], "elements": "Si Si O O O Si O Si Si O O Si O O Si O O O O O O Si O O Si Si Si Si O O O Si O O O O Si O Si O O O O O Si O O O Si O O Si O Si O O Si O O O Si O Si O O O O O Si O Si O Hf O Hf O O O O O O O O O Hf Hf Hf Hf O O O O O O O Hf Hf Hf O O O O O Hf Hf O O O O Hf O Hf O O O Hf O Hf Hf O Hf O O Hf O O O O Hf Hf Hf O Hf O O O O O Hf O Hf O O O O O W O W O O Rb O O O Rb W O O O W O O O O O O W W O O", "tags": "110100111011100001001011010000100110001000000011011111000101111100111011111111111121212121222112112221222221222212122122121212212121112121111222111111111111111111111111111", "positions_angstrom": [[7.373, 4.153, 13.646], [5.741, 7.541, 9.768], [6.332, 1.3, 5.471], [6.691, 1.199, 13.076], [5.314, 8.679, 8.678], [4.929, 1.329, 6.325], [4.272, 1.604, 12.382], [7.709, 3.308, 10.707], [2.072, 8.75, 12.738], [9.841, 3.925, 7.198], [6.148, 2.822, 10.922], [9.298, 0.812, 11.607], [0.69, 3.26, 11.866], [1.359, 10.039, 5.717], [8.41, 9.022, 7.665], [3.289, 8.158, 5.898], [5.456, 6.79, 6.694], [8.015, 4.177, 12.087], [3.045, 9.826, 7.91], [9.927, 9.384, 7.236], [4.547, 6.599, 10.283], [8.284, 3.799, 7.66], [2.532, 1.818, 10.508], [9.149, 7.206, 13.668], [10.483, 0.13, 6.363], [10.044, 7.342, 12.352], [7.74, 1.018, 6.245], [6.879, 6.454, 7.389], [4.402, 2.863, 6.405], [0.426, 1.409, 7.233], [0.25, 0.809, 10.923], [3.821, 6.833, 6.677], [3.861, 0.31, 5.634], [8.049, 0.156, 15.099], [7.962, 2.901, 14.548], [8.003, 7.577, 7.06], [0.567, 2.962, 7.624], [3.082, 6.84, 8.155], [0.979, 2.258, 10.627], [7.867, 2.301, 7.232], [8.279, 9.181, 9.257], [9.19, 0.723, 5.492], [6.716, 6.516, 9.008], [3.444, 5.372, 6.05], [4.472, 10.071, 8.684], [1.948, 3.514, 7.05], [9.369, 1.228, 13.166], [4.405, 0.022, 10.221], [2.856, 9.693, 6.28], [7.602, 5.432, 14.564], [8.515, 1.913, 10.741], [3.479, 5.805, 9.339], [6.548, 8.225, 11.008], [8.014, 1.403, 14.02], [8.104, 3.951, 9.251], [0.556, 2.949, 9.242], [3.469, 4.04, 7.0], [2.76, 7.341, 12.266], [7.447, 10.14, 7.027], [10.432, 6.887, 19.599], [5.687, 2.352, 12.425], [2.694, 10.029, 12.01], [2.082, 5.892, 11.926], [0.49, 8.667, 12.432], [3.98, 4.497, 8.505], [5.157, 0.792, 7.858], [2.324, 5.437, 10.39], [8.475, 9.915, 11.686], [3.439, 0.752, 11.288], [7.414, 4.981, 6.964], [8.105, 8.675, 10.746], [9.078, 7.446, 11.062], [7.387, 3.826, 20.713], [0.659, 6.648, 15.297], [8.498, 7.596, 20.125], [10.159, 4.403, 14.321], [2.01, 8.149, 21.881], [7.634, 9.331, 20.807], [3.726, 9.287, 19.554], [2.371, 8.906, 14.305], [8.749, 7.963, 16.072], [9.694, 0.555, 21.517], [2.332, 9.614, 25.521], [4.697, 6.856, 19.645], [2.33, 2.93, 23.995], [9.042, 1.869, 18.306], [5.829, 8.179, 24.001], [10.238, 5.039, 18.832], [4.08, 6.776, 23.515], [5.95, 2.618, 21.855], [9.331, 9.61, 25.525], [7.579, 9.298, 23.708], [2.329, 1.554, 25.467], [7.05, 7.901, 18.83], [4.515, 2.465, 16.948], [4.082, 0.265, 25.092], [2.406, 0.049, 19.124], [0.515, 2.445, 21.231], [2.33, 6.804, 25.47], [0.58, 9.297, 23.705], [0.583, 6.777, 23.514], [2.12, 0.542, 21.146], [0.58, 4.048, 23.702], [5.83, 2.931, 23.995], [7.581, 0.263, 25.093], [2.328, 4.362, 25.522], [7.578, 6.778, 23.514], [3.816, 1.694, 19.414], [4.079, 1.526, 23.511], [7.58, 5.514, 25.094], [0.582, 1.526, 23.509], [9.33, 2.93, 23.995], [8.077, 5.73, 20.484], [5.831, 4.359, 25.524], [5.506, 0.156, 21.274], [4.08, 5.514, 25.096], [7.581, 1.526, 23.51], [5.68, 9.06, 19.843], [0.581, 5.513, 25.093], [9.33, 6.801, 25.468], [0.612, 9.656, 21.407], [4.08, 4.048, 23.707], [9.764, 8.019, 21.808], [9.33, 8.18, 23.999], [5.507, 7.956, 21.799], [4.083, 9.3, 23.704], [9.33, 1.55, 25.464], [2.006, 3.831, 15.407], [2.331, 8.18, 23.998], [1.571, 2.794, 17.056], [0.581, 0.265, 25.091], [0.491, 1.98, 19.273], [4.12, 1.674, 21.384], [1.403, 4.426, 18.067], [5.83, 9.608, 25.529], [2.22, 0.774, 17.091], [9.331, 4.36, 25.522], [2.408, 2.889, 21.904], [7.56, 0.662, 21.569], [5.774, 0.157, 18.468], [0.906, 6.449, 21.444], [5.831, 1.548, 25.462], [7.581, 4.048, 23.705], [5.827, 6.799, 25.47], [10.221, 2.354, 16.734], [9.012, 10.26, 17.808], [2.664, 9.806, 15.928], [9.085, 3.052, 21.85], [9.215, 9.656, 16.162], [0.741, 9.518, 19.486], [8.739, 3.74, 19.002], [6.201, 5.654, 17.328], [5.81, 3.675, 13.367], [7.252, 2.079, 17.284], [5.694, 5.095, 21.503], [5.986, 8.75, 13.824], [5.648, 1.97, 18.172], [4.324, 10.165, 15.62], [0.389, 9.832, 15.713], [5.937, 3.478, 19.225], [9.575, 6.013, 15.197], [2.697, 8.598, 17.134], [0.439, 4.552, 20.726], [0.489, 6.061, 12.12], [2.817, 5.754, 21.352], [1.511, 1.861, 13.894], [2.561, 4.716, 12.957], [1.26, 3.557, 13.737], [4.543, 6.404, 21.33], [7.703, 1.694, 19.932], [9.289, 5.554, 16.928]]}, "structure_after_r2SCAN": {"cell_angstrom": [10.5, 10.5, 31.0], "elements": "Si Si O O O Si O Si Si O O Si O O Si O O O O O O Si O O Si Si Si Si O O O Si O O O O Si O Si O O O O O Si O O O Si O O Si O Si O O Si O O O Si O Si O O O O O Si O Si O Hf O Hf O O O O O O O O O Hf Hf Hf Hf O O O O O O O Hf Hf Hf O O O O O Hf Hf O O O O Hf O Hf O O O Hf O Hf Hf O Hf O O Hf O O O O Hf Hf Hf O Hf O O O O O Hf O Hf O O O O O W O W O O Rb O O O Rb W O O O W O O O O O O W W O O", "tags": "110100111011100001001011010000100110001000000011011111000101111100111011111111111121212121222112112221222221222212122122121212212121112121111222111111111111111111111111111", "positions_angstrom": [[7.406, 4.073, 13.643], [5.73, 7.535, 9.767], [6.332, 1.3, 5.471], [6.66, 1.189, 12.978], [5.314, 8.679, 8.678], [4.929, 1.329, 6.325], [4.215, 1.661, 12.341], [7.699, 3.266, 10.685], [2.019, 8.766, 12.658], [9.841, 3.925, 7.198], [6.118, 2.855, 10.885], [9.275, 0.778, 11.546], [0.817, 3.13, 11.93], [1.359, 10.039, 5.717], [8.41, 9.022, 7.665], [3.289, 8.158, 5.898], [5.456, 6.79, 6.694], [8.053, 4.076, 12.088], [3.045, 9.826, 7.91], [9.927, 9.384, 7.236], [4.546, 6.58, 10.276], [8.284, 3.799, 7.66], [2.539, 1.755, 10.39], [9.104, 7.242, 13.632], [10.483, 0.13, 6.363], [10.0, 7.32, 12.314], [7.74, 1.018, 6.245], [6.879, 6.454, 7.389], [4.402, 2.863, 6.405], [0.426, 1.409, 7.233], [0.224, 0.79, 10.856], [3.821, 6.833, 6.677], [3.861, 0.31, 5.634], [7.991, 0.046, 14.977], [7.94, 2.803, 14.553], [8.003, 7.577, 7.06], [0.567, 2.962, 7.624], [3.082, 6.84, 8.155], [1.005, 2.217, 10.605], [7.867, 2.301, 7.232], [8.279, 9.181, 9.257], [9.19, 0.723, 5.492], [6.716, 6.516, 9.008], [3.444, 5.372, 6.05], [4.472, 10.071, 8.684], [1.948, 3.514, 7.05], [9.341, 1.22, 13.098], [4.451, 0.013, 10.223], [2.856, 9.693, 6.28], [7.642, 5.367, 14.543], [8.455, 1.842, 10.663], [3.465, 5.801, 9.339], [6.524, 8.217, 11.01], [7.969, 1.33, 13.939], [8.104, 3.951, 9.251], [0.556, 2.949, 9.242], [3.469, 4.04, 7.0], [2.727, 7.36, 12.21], [7.447, 10.14, 7.027], [10.257, 6.496, 19.573], [5.657, 2.363, 12.383], [2.648, 10.048, 11.935], [2.056, 5.895, 11.91], [0.452, 8.646, 12.308], [3.98, 4.497, 8.505], [5.157, 0.792, 7.858], [2.298, 5.435, 10.368], [8.481, 9.87, 11.677], [3.446, 0.748, 11.246], [7.414, 4.981, 6.964], [8.085, 8.642, 10.737], [9.026, 7.381, 11.02], [7.262, 3.66, 20.797], [0.632, 6.652, 15.184], [8.329, 7.339, 20.12], [10.147, 4.399, 14.301], [1.84, 7.911, 21.896], [7.483, 9.124, 20.791], [3.575, 9.213, 19.435], [2.277, 8.974, 14.215], [8.633, 7.826, 16.068], [9.508, 0.281, 21.685], [2.166, 9.415, 25.557], [4.442, 6.735, 19.721], [2.163, 2.73, 24.032], [8.962, 1.878, 18.319], [5.663, 7.979, 24.037], [10.435, 4.645, 18.762], [3.914, 6.576, 23.551], [5.811, 2.432, 21.881], [9.165, 9.411, 25.562], [7.413, 9.098, 23.745], [2.163, 1.354, 25.504], [6.854, 7.699, 18.844], [4.146, 2.428, 17.008], [3.916, 0.065, 25.129], [2.18, -0.054, 19.169], [0.352, 2.189, 21.369], [2.164, 6.605, 25.507], [0.414, 9.098, 23.742], [0.417, 6.577, 23.55], [1.934, 0.32, 21.203], [0.414, 3.848, 23.739], [5.664, 2.731, 24.032], [7.415, 0.064, 25.13], [2.162, 4.163, 25.558], [7.412, 6.578, 23.551], [3.604, 1.554, 19.454], [3.913, 1.327, 23.548], [7.414, 5.314, 25.13], [0.416, 1.326, 23.546], [9.164, 2.73, 24.031], [7.787, 5.589, 20.706], [5.665, 4.159, 25.561], [5.35, -0.03, 21.288], [3.914, 5.314, 25.132], [7.415, 1.326, 23.547], [5.482, 8.842, 19.915], [0.415, 5.314, 25.129], [9.164, 6.601, 25.504], [0.444, 9.412, 21.429], [3.914, 3.849, 23.744], [9.615, 7.767, 21.782], [9.164, 7.98, 24.036], [5.312, 7.784, 21.835], [3.917, 9.101, 23.74], [9.164, 1.35, 25.5], [2.123, 4.111, 15.358], [2.165, 7.981, 24.034], [1.961, 2.799, 16.892], [0.415, 0.065, 25.128], [0.163, 1.667, 19.482], [3.983, 1.499, 21.416], [1.805, 4.166, 18.212], [5.663, 9.408, 25.566], [2.064, 0.596, 17.1], [9.165, 4.161, 25.559], [2.266, 2.666, 21.954], [7.439, 0.46, 21.572], [5.642, 0.095, 18.53], [0.697, 6.196, 21.481], [5.665, 1.349, 25.499], [7.415, 3.849, 23.742], [5.661, 6.6, 25.507], [10.403, 2.661, 17.065], [8.875, 10.27, 17.69], [2.589, 9.679, 15.923], [8.934, 2.872, 21.907], [9.092, 9.552, 16.106], [0.572, 9.297, 19.504], [8.63, 3.725, 19.026], [5.846, 5.491, 17.507], [5.823, 3.662, 13.356], [7.02, 2.027, 17.273], [5.426, 4.894, 21.527], [6.025, 8.244, 13.988], [5.44, 1.845, 18.154], [4.263, 10.034, 15.681], [0.255, 9.718, 15.672], [5.778, 3.241, 19.296], [9.539, 6.04, 15.224], [2.569, 8.327, 16.954], [0.337, 4.271, 20.73], [0.457, 6.039, 12.098], [2.604, 5.523, 21.427], [1.393, 1.944, 14.297], [2.563, 4.755, 12.938], [1.247, 3.614, 13.806], [4.304, 6.224, 21.403], [7.682, 1.557, 19.966], [9.452, 5.465, 16.914]]}, "run_times": ["melt and quench of 2 cells with the learned potential PET-MAD, 64 runs (171 atoms): 2,789 to 5,677 s each on 4 vCPUs (AMD EPYC, Intel Xeon).", "r²SCAN relaxation, 128 runs (171 atoms): 146 to 1,477 s each on 16 vCPUs (AMD EPYC, Intel Xeon).", "HSE06 single point, 4 runs (171 atoms): 483 to 1,180 s each on 16 vCPUs (AMD EPYC, Intel Xeon)."]}